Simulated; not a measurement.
{"property": "formation energy and charge levels of a defect in a 2D semiconductor or insulator", "host": "monolayer MoTe₂ (2H)", "formula": "MoTe2", "defect": "Sn on a site of Mo", "symbol": "Sn_Mo", "series": ["Atoms on a site of Mo, in monolayer MoTe₂, with what is put in changing", "Monolayers with Sn on the site of a cation, with the host changing"], "method": "Plane-wave PAW DFT in our DFT code, on a free-standing monolayer that repeats only in its plane, with no symmetry and no vibrations. r²SCAN+rVV10 made 77 rough relaxations in a cell of 36 sites at one k-point, from different sites, remade bonds, random moves and net spins, and from the lowest neutral shapes among 120 relaxations in the learned potential PET-MAD and in another. r²SCAN+rVV10 relaxed the lowest few at each charge in the main cell of 108 sites at Γ, and HSE06, which has no dispersion here, relaxed the lowest few of those, and each charge's shape at the next. r²SCAN+rVV10 also tried HSE06's lowest. rev-vdW-DF2 relaxed only r²SCAN+rVV10's lowest, or failing that HSE06's. Each of these three functionals has its own lattice, which is held. Forces were brought under 0.025 eV/Å. The charges from −2 to +2 were tried. The screened hybrid is a single point on HSE06's structure. It is r²SCAN with a share of exact exchange that follows the sheet's calculated screening, from 5% at short range to 100% at long range. Spin–orbit coupling is only in the values that name it, which are single points with any moment along the normal. Each listed charge's lowest state in the main cell was tested by our DFT code's search for lower electronic states. A charged cell is corrected to a lone defect by our own form of the dielectric-slab correction (after Komsa and others, Phys. Rev. X 4, 031044), with r²SCAN+rVV10's static polarisabilities and the far atoms' potentials.", "lab_check_and_known_error": "This kind missed its lab check for levels, sites and ionisation energies, and passed it for the type of doping. The levels were measured by tunnelling in Mo and W dichalcogenides on substrates, while these sheets are free, and are themselves uncertain by 0.1 to 0.35 eV. With spin–orbit shifts added, HSE06's one-electron levels missed 21 measured depths by 0.30 eV on average (14% of the gap, against a mark of 10%), mostly by being shallower, and ordered 87% of clearly different pairs rightly. Its charge transition levels missed 12 by 0.29 eV (15%), the screened hybrid's by 0.27 (14%), and both ordered only 55% rightly. HSE06 had the measured type of doping in 24 of 26 cases, and the site, shape or spin in 10 of 14, some of them measured on thicker crystals, and two hosts' ionisation energies missed by 3% on average. Before doubtful measurements were set aside those were 25 of 29, 10 of 15 and, for three hosts, 6%. No formation energy was checked against a measurement. In r²SCAN+rVV10, and mostly in Mo and W dichalcogenides, a cell about twice as large moved formation energies and levels by 0.02 eV on average (under 1% of the mean energy or gap), though a shallow carrier's can move by 0.2. In that functional VASP repeated 49 formation energies to 0.02 eV on average (0.7% of their mean size), and 99 levels to under 0.01 eV (0.3% of the gap). In 59 cases from across this kind, a search with three times the starts found an HSE06 state that was over 0.1 eV lower (4% of a typical gap) at 10 of 195 charges, by up to 0.85 eV, though at none in a Mo or W dichalcogenide.", "definitions": "A defect counts as named while its guests stay near their sites and no other atom leaves its own by most of a bond. Other defects of the same atoms, such as swaps, weren't searched in full. Charge transition levels are thermodynamic, between the lowest shapes and spins found at each charge, and include the weakly screened energy of charging a sheet in vacuum. Of the band gaps, only the screened hybrid's and G₀W₀'s have that energy too, so a level just beyond another method's edge (a negative depth) can be inside a free sheet's gap. The screened hybrid's depths can be a few tenths of an eV too large, as its gap is mostly wider than G₀W₀'s and lacks spin–orbit coupling. A substrate or a dielectric would narrow the gap, and make donors and acceptors shallower. A carrier spreads over the cell if its mean weight on the outer half of the atoms is over 60% of that on all. A charge that is only such a carrier isn't counted, and a method that doesn't hold a charge has no value for its levels. A defect that is positive at mid-gap acts as a donor, and one that is negative as an acceptor, while a neutral one may still be a deep trap. There two charges are given where a level lies within 0.1 eV, and a neutral defect's spread carrier counts as given up. The screening length is 2π times the in-plane polarisability. One-electron levels are Kohn–Sham eigenvalues above that method's valence band, aligned by the far atoms with no charge correction. They're among the ten bands on either side of the last filled one, less those that spread over the cell. Without spin or spin–orbit coupling each holds two electrons. HSE06's solid reservoirs have r²SCAN+rVV10's cells, which are scaled to its own minimum unless they hold layers, chains or molecules. In a limit that is rich in one of the host's elements, the monolayer sets the other's, and no further compound is considered. A method in which the monolayer is unstable against its elements has no such limits. Heights count from the bent sheet, and nearest atoms are in Å from the defect's middle, with z along the normal. Moments are Hirshfeld's. A small v is a vacancy.", "notes": ["Sn_Mo(+1) has another spin within 0.05 eV in HSE06, so its spin is undecided.", "Sn_Mo(0) has another spin within 0.05 eV in HSE06, so its spin is undecided.", "Sn_Mo(0) has opposed moments in HSE06, which favours them, so it may be a broken-symmetry stand-in for the true spin state. Its largest moment is 0.7 μB there, and 0.5 in r²SCAN+rVV10.", "Sn_Mo(-1) has opposed moments in HSE06, which favours them, so it may be a broken-symmetry stand-in for the true spin state. Its largest moment is 0.7 μB there, and 0.6 in r²SCAN+rVV10.", "Sn_Mo(-2) has opposed moments in HSE06, which favours them, so it may be a broken-symmetry stand-in for the true spin state. Its largest moment is 0.7 μB there, and 0.0 in r²SCAN+rVV10, where a search found a state only 8 meV lower, probably with moments.", "In HSE06 the level to the charge +2 lies well inside the valence band, and isn't listed.", "In HSE06 and the screened hybrid the charge -2 is stable over less than 0.15 eV, which is within the method's error."], "host_values": {"lattice_constants_Å": {"HSE06": [3.512], "r²SCAN+rVV10": [3.54], "rev-vdW-DF2": [3.538]}, "bonds_in_HSE06_Å": {"Mo–Te": [2.7]}, "band_gap_eV": {"HSE06": 1.57, "screened hybrid": 1.9, "r²SCAN+rVV10": 1.17, "rev-vdW-DF2": 1.11, "r²SCAN+rVV10 with spin–orbit coupling": 1.04, "G₀W₀ from r²SCAN, on HSE06's structure": 1.67}, "valence_band_from_the_vacuum_eV": {"HSE06": -5.22, "screened hybrid": -5.4, "r²SCAN+rVV10": -5.08, "rev-vdW-DF2": -5.08, "r²SCAN+rVV10 with spin–orbit coupling": -4.95}, "static_screening_length_in_r²SCAN+rVV10_Å": 67.6, "carriers_trapped_by_the_perfect_sheet": {"about": "In the same cells and methods, the sheet with no defect was searched for a pair of holes or of electrons that traps itself, from joined atoms and broken bonds, and in HSE06 for a single carrier, from a few distortions. A positive depth means that they are lower trapped than in the band, and a negative one that the state is metastable. No barrier to trapping was calculated, and none of this was checked against a measurement.", "states": [{"carriers": "an electron", "structure_in_HSE06": "No bond is made or broken. The largest moment is 0.78 μB, on Mo.", "transition": "(0/-1)", "below_the_conduction_band_eV": {"HSE06": -0.06, "screened hybrid": 0.02}}, {"carriers": "two electrons", "structure_in_HSE06": "No bond is made or broken. The largest moment is 0.80 μB, on Mo.", "transition": "(0/-2)", "below_the_conduction_band_eV": {"HSE06": -0.33, "screened hybrid": -0.24}}]}, "formation_energy_eV_per_formula_unit": {"HSE06": -1.0, "r²SCAN+rVV10": -0.66, "rev-vdW-DF2": -0.53}}, "formation_energy_when_neutral_eV": {"from α-Sn and bcc Mo": {"HSE06": 3.33, "r²SCAN+rVV10": 3.09, "rev-vdW-DF2": 3.1}, "on the two limits": "They are lower bounds, since a guest's own compounds with the host's elements may form first, which can raise them by several eV.", "Mo-rich, with Sn from α-Sn": {"HSE06": 3.33, "r²SCAN+rVV10": 3.09, "rev-vdW-DF2": 3.1}, "Te-rich, with Sn from α-Sn": {"HSE06": 2.33, "r²SCAN+rVV10": 2.43, "rev-vdW-DF2": 2.57}}, "charge_with_the_Fermi_level_at_mid_gap": {"HSE06": "0 or -1", "screened hybrid": "0 or -1", "r²SCAN+rVV10": "0 or -1", "rev-vdW-DF2": "0 or -1"}, "charges_stable_within_the_gap": {"HSE06": [1, 0, -1, -2], "screened hybrid": [1, 0, -1, -2]}, "charge_transition_levels": [{"transition": "(+1/0)", "from_the_vacuum_eV": {"HSE06": -4.95, "screened hybrid": -4.91, "r²SCAN+rVV10": -4.96, "rev-vdW-DF2": -5.07, "r²SCAN+rVV10 with spin–orbit coupling": -4.95}, "above_the_valence_band_eV": {"HSE06": 0.26, "screened hybrid": 0.49, "r²SCAN+rVV10": 0.11, "rev-vdW-DF2": 0.01, "r²SCAN+rVV10 with spin–orbit coupling": 0.0}, "below_the_conduction_band_eV": {"HSE06": 1.31, "screened hybrid": 1.41, "r²SCAN+rVV10": 1.06, "rev-vdW-DF2": 1.1, "r²SCAN+rVV10 with spin–orbit coupling": 1.04}}, {"transition": "(0/-1)", "from_the_vacuum_eV": {"HSE06": -4.44, "screened hybrid": -4.39, "r²SCAN+rVV10": -4.44, "rev-vdW-DF2": -4.48, "r²SCAN+rVV10 with spin–orbit coupling": -4.41}, "above_the_valence_band_eV": {"HSE06": 0.77, "screened hybrid": 1.01, "r²SCAN+rVV10": 0.64, "rev-vdW-DF2": 0.6, "r²SCAN+rVV10 with spin–orbit coupling": 0.53}, "below_the_conduction_band_eV": {"HSE06": 0.79, "screened hybrid": 0.89, "r²SCAN+rVV10": 0.54, "rev-vdW-DF2": 0.51, "r²SCAN+rVV10 with spin–orbit coupling": 0.51}}, {"transition": "(-1/-2)", "from_the_vacuum_eV": {"HSE06": -3.67, "screened hybrid": -3.63, "r²SCAN+rVV10": -3.68, "rev-vdW-DF2": -3.82, "r²SCAN+rVV10 with spin–orbit coupling": -3.66}, "above_the_valence_band_eV": {"HSE06": 1.54, "screened hybrid": 1.77, "r²SCAN+rVV10": 1.39, "rev-vdW-DF2": 1.26, "r²SCAN+rVV10 with spin–orbit coupling": 1.28}, "below_the_conduction_band_eV": {"HSE06": 0.03, "screened hybrid": 0.14, "r²SCAN+rVV10": -0.22, "rev-vdW-DF2": -0.15, "r²SCAN+rVV10 with spin–orbit coupling": -0.25}, "notes_on_the_results": {"caution": ["In HSE06 and the screened hybrid the perfect sheet's own level for trapped electrons is deeper than this one or within 0.2 eV of it, so in this step the defect holds them little better, if at all."]}}], "agreement_of_the_methods": "HSE06, r²SCAN+rVV10 and rev-vdW-DF2 agree on the sign of the formation energy from the elements, and span 0.24 eV, or 7% of the largest. HSE06, screened hybrid, r²SCAN+rVV10 and rev-vdW-DF2 agree on its charge at mid-gap, though a level lies close to there. From the vacuum, the 4 functionals' (+1/0) levels span 0.16 eV, or 10% of HSE06's gap. From the vacuum, the 4 functionals' (0/-1) levels span 0.09 eV, or 6% of HSE06's gap. From the vacuum, the 4 functionals' (-1/-2) levels span 0.19 eV, or 12% of HSE06's gap.", "states": [{"charge": 1, "method": "HSE06", "net_spin_μB": 3, "structure": "One Sn lies on a site of Mo, with 6 Te at 2.89 Å.", "largest_moments_μB": ["Mo 0.48", "Mo 0.48", "Mo 0.48", "Mo 0.48", "Mo 0.48", "Mo 0.48", "Mo 0.22"], "Bader_charges_e": ["Sn +0.91"], "one_electron_levels_in_the_gap_eV": {"HSE06": ["0.99: up, empty, 72% on Mo, 27% on Te", "1.28: up, empty, 57% on Te, 33% on Mo, 10% on Sn", "1.40 (×2): up, empty, 61% on Mo, 37% on Te", "0.82: down, empty, 70% on Mo, 25% on Te, 5% on Sn", "0.96 (×2): down, empty, 67% on Mo, 31% on Te", "1.46: down, empty, 58% on Te, 33% on Mo, 9% on Sn"], "r²SCAN+rVV10 with spin–orbit coupling": ["0.32: empty", "0.43: empty", "0.48: empty", "0.61: empty", "0.85: empty", "0.98 (×3): empty"]}, "charge_correction_eV": 0.64, "nearest_atoms": ["Sn 0.00 0.00 0.00", "Te 0.00 2.27 1.78", "Te -1.97 -1.13 1.78", "Te 1.97 -1.13 1.78", "Te 1.97 -1.13 -1.78", "Te -1.97 -1.13 -1.78", "Te 0.00 2.27 -1.78", "Mo 1.89 -3.21 0.00", "Mo -1.89 -3.21 0.00", "Mo -1.84 3.24 0.00", "Mo 1.84 3.24 0.00", "Mo 3.73 -0.02 0.00", "Mo -3.73 -0.02 0.00"], "next_states_found": [{"higher_by_eV": {"HSE06": 0.01}, "net_spin_μB": 1, "structure": "One Sn lies on a site of Mo, with 6 Te at 2.89 Å. Its moments are opposed (a broken-symmetry state), so this isn't a true gap between multiplets."}]}, {"charge": 0, "method": "HSE06", "net_spin_μB": 0, "structure": "One Sn lies on a site of Mo, with 6 Te at 2.87 (×4) and 2.91 (×2) Å.", "largest_moments_μB": ["Mo 0.65", "Mo -0.65", "Mo -0.52", "Mo 0.51", "Mo 0.51", "Mo -0.50", "Mo -0.23"], "Bader_charges_e": ["Sn +0.92"], "one_electron_levels_in_the_gap_eV": {"HSE06": ["0.16: up, filled, 68% on Mo, 30% on Te", "0.90: up, empty, 68% on Mo, 29% on Te", "1.34: up, empty, 65% on Mo, 33% on Te", "1.38: up, empty, 54% on Te, 37% on Mo, 9% on Sn", "0.16: down, filled, 68% on Mo, 30% on Te", "0.90: down, empty, 68% on Mo, 29% on Te", "1.34: down, empty, 65% on Mo, 33% on Te", "1.38: down, empty, 54% on Te, 37% on Mo, 9% on Sn"], "r²SCAN+rVV10 with spin–orbit coupling": ["0.12 (×2): filled", "0.42 (×2): empty", "0.91 (×2): empty", "0.95 (×2): empty"]}, "nearest_atoms": ["Sn 0.00 0.00 0.00", "Te -0.02 2.25 -1.78", "Te -0.02 2.25 1.78", "Te 1.94 -1.14 -1.78", "Te 1.94 -1.14 1.78", "Te -1.99 -1.15 1.77", "Te -1.99 -1.15 -1.77", "Mo 3.71 -0.06 0.00", "Mo 1.80 3.24 0.00", "Mo -1.84 3.24 0.00", "Mo 1.88 -3.22 0.00", "Mo -3.76 -0.06 0.00", "Mo -1.93 -3.23 0.00"], "next_states_found": [{"higher_by_eV": {"HSE06": 0.01}, "net_spin_μB": 2, "structure": "One Sn lies on a site of Mo, with 6 Te at 2.87 (×4) and 2.90 (×2) Å. Its moments are opposed (a broken-symmetry state), so this isn't a true gap between multiplets."}, {"higher_by_eV": {"HSE06": 0.12}, "net_spin_μB": 4, "structure": "One Sn lies on a site of Mo, with 6 Te at 2.90 Å."}]}, {"charge": -1, "method": "HSE06", "net_spin_μB": 1, "structure": "One Sn lies on a site of Mo, with 6 Te at 2.85 (×2) and 2.89 (×4) Å.", "largest_moments_μB": ["Mo 0.70", "Mo 0.70", "Mo -0.68", "Mo -0.68", "Mo 0.56", "Mo 0.56", "Mo 0.19"], "Bader_charges_e": ["Sn +0.93"], "one_electron_levels_in_the_gap_eV": {"HSE06": ["0.14: up, filled, 70% on Mo, 29% on Te", "0.20: up, filled, 69% on Mo, 30% on Te", "1.18: up, empty, 61% on Mo, 37% on Te", "1.40: up, empty, 54% on Te, 37% on Mo, 9% on Sn", "0.11: down, filled, 71% on Mo, 28% on Te", "0.23: down, filled, 67% on Mo, 30% on Te", "1.20: down, empty, 65% on Mo, 32% on Te", "1.42: down, empty, 52% on Te, 40% on Mo, 8% on Sn"], "r²SCAN+rVV10 with spin–orbit coupling": ["0.10 (×2): filled", "0.15: filled", "0.19: filled", "0.64: empty", "0.86: empty", "0.97: empty", "1.01: empty"]}, "charge_correction_eV": 0.65, "nearest_atoms": ["Sn 0.00 0.00 0.01", "Te 1.93 -1.12 1.78", "Te 1.93 -1.12 -1.78", "Te -0.02 2.28 -1.77", "Te -1.98 -1.13 -1.78", "Te -0.02 2.28 1.78", "Te -1.98 -1.13 1.78", "Mo 3.72 -0.05 0.00", "Mo 1.90 -3.20 0.00", "Mo 1.81 3.26 0.00", "Mo -1.92 -3.19 0.00", "Mo -3.77 -0.10 0.00", "Mo -1.80 3.31 0.00"], "next_states_found": [{"higher_by_eV": {"HSE06": 0.19}, "net_spin_μB": 3, "structure": "One Sn lies on a site of Mo, with 6 Te at 2.87 (×4) and 2.92 (×2) Å. Its moments are opposed (a broken-symmetry state), so this isn't a true gap between multiplets."}]}, {"charge": -2, "method": "HSE06", "net_spin_μB": 0, "structure": "One Sn lies on a site of Mo, with 6 Te at 2.87 Å.", "largest_moments_μB": ["Mo -0.69", "Mo 0.69", "Mo 0.67", "Mo -0.67", "Mo 0.67", "Mo -0.67", "Mo -0.14"], "Bader_charges_e": ["Sn +0.96"], "one_electron_levels_in_the_gap_eV": {"HSE06": ["0.01 (×2): up, filled, 78% on Te, 17% on Mo, 5% on Sn", "0.14: up, filled, 70% on Mo, 28% on Te", "0.18: up, filled, 69% on Mo, 30% on Te", "0.48: up, filled, 65% on Mo, 33% on Te", "1.45: up, empty, 50% on Te, 42% on Mo, 8% on Sn", "0.01 (×2): down, filled, 78% on Te, 18% on Mo, 5% on Sn", "0.13: down, filled, 70% on Mo, 28% on Te", "0.18: down, filled, 69% on Mo, 30% on Te", "0.48: down, filled, 65% on Mo, 33% on Te", "1.45: down, empty, 50% on Te, 42% on Mo, 8% on Sn"], "r²SCAN+rVV10 with spin–orbit coupling": ["0.18 (×2): filled", "0.31 (×2): filled", "0.37 (×2): filled"]}, "charge_correction_eV": 2.6, "nearest_atoms": ["Sn 0.00 0.00 0.00", "Te 1.94 -1.12 1.78", "Te -0.03 2.26 1.77", "Te -0.03 2.26 -1.77", "Te 1.94 -1.12 -1.78", "Te -1.97 -1.11 -1.77", "Te -1.97 -1.11 1.77", "Mo 1.90 -3.20 0.00", "Mo 3.72 -0.05 0.00", "Mo 1.79 3.29 0.00", "Mo -1.95 -3.20 0.00", "Mo -1.85 3.29 0.00", "Mo -3.77 -0.04 0.00"], "next_states_found": [{"higher_by_eV": {"HSE06": 0.17}, "net_spin_μB": 2, "structure": "One Sn lies on a site of Mo, with 6 Te at 2.87 (×4) and 2.88 (×2) Å. Its moments are opposed (a broken-symmetry state), so this isn't a true gap between multiplets."}]}], "lowest_neutral_shapes_of_the_search": [{"method": "r²SCAN+rVV10, roughly, in the small cell", "above_the_lowest_eV": 0.0, "net_spin_μB": 2, "structure": "One Sn lies on a site of Mo, with 6 Te at 2.88 (×4) and 2.93 (×2) Å."}, {"method": "r²SCAN+rVV10, roughly, in the small cell", "above_the_lowest_eV": 1.83, "net_spin_μB": 0, "structure": "One Mo lies 0.47 Å from the sheet's middle plane, in a hollow, with 6 Te at 2.58, 2.63, 2.76, 2.89, 2.95 and 3.19 Å, 1 Sn at 2.75 Å and 2 Mo at 3.05 and 3.45 Å. One Sn lies 0.29 Å along the normal and 0.54 Å sideways from a site of Mo, with 4 Te at 2.72, 2.85 (×2) and 2.90 Å and 3 Mo at 2.75, 3.09 and 3.12 Å. From it, that site's other neighbours are 2 Te at 3.37 and 3.82 Å. A site of Mo is empty, and around it Te–Te is 3.15, 3.23, 3.41, 3.44 (×2), 3.46, 3.65, 4.05 and 4.21 Å, against 3.54 and 3.59 Å in the perfect sheet. Those two sites are 3.54 Å apart, in one plane of atoms. Of the host's atoms, these have drawn together: Te–Te from 3.54 to 3.15 Å."}], "run_times": ["r²SCAN+rVV10 single point in our DFT code (36 atoms): 14 s on 4 vCPUs (AMD EPYC).", "r²SCAN+rVV10 rough relaxations of the search, up to eight in turn, in our DFT code, 23 runs (36 atoms): 27 to 1,048 s each on 4 vCPUs (AMD EPYC).", "relaxations with a learned potential, and not DFT (36 atoms): 6 s on one shared H100.", "relaxations with the learned potential PET-MAD, and not DFT (36 atoms): 66 s on 16 vCPUs (Intel Xeon).", "r²SCAN+rVV10 single point in our DFT code, 7 runs (108 atoms): 43 to 163 s each on 16 vCPUs (AMD EPYC).", "r²SCAN+rVV10 relaxation in our DFT code, 15 runs (108 atoms): 88 to 370 s each on 16 vCPUs (AMD EPYC).", "HSE06 single point in our DFT code (108 atoms): 14 s on one H100.", "HSE06 relaxation in our DFT code, 11 runs (108 atoms): 18 to 59 s each on one H200.", "HSE06 relaxation in our DFT code, 2 runs (108 atoms): 15 to 21 s each on one H100.", "HSE06 search for a lower electronic state in our DFT code, 5 runs (108 atoms): 47 to 56 s each on one H200.", "r²SCAN+rVV10 search for a lower electronic state in our DFT code, 6 runs (108 atoms): 353 to 3,690 s each on 16 vCPUs (AMD EPYC, Intel Xeon).", "screened hybrid single point in our DFT code (108 atoms): 31 s on one H200.", "screened hybrid single point with a search for a lower electronic state in our DFT code, 5 runs (108 atoms): 127 to 148 s each on one H200.", "rev-vdW-DF2 single point in our DFT code (108 atoms): 26 s on 16 vCPUs (AMD EPYC).", "rev-vdW-DF2 relaxation with a search for a lower electronic state in our DFT code, 5 runs (108 atoms): 77 to 464 s each on 16 vCPUs (AMD EPYC, Intel Xeon).", "r²SCAN+rVV10 spin–orbit single point in our DFT code (108 atoms): 15 s on one H200.", "r²SCAN+rVV10 spin–orbit single point with a search for a lower electronic state in our DFT code, 5 runs (108 atoms): 21 to 72 s each on one H200."]}